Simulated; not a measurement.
{"formula": "Li3Sm2TmSe6", "space_group": "C2/m", "property": "relaxed structure and formation energy", "method": {"name": "r²SCAN", "program": "our DFT code", "known_error": "On compounds of trivalent lanthanides with 4f in the core in our tests, it missed measured volumes by 1.5% and five formation enthalpies by 0.1 eV per atom on average. Its competing phases and elements may have used any of our builds. Put on one zero, their energies agreed within 0.13 meV per atom in nine of ten, but about one magnetic run in fifty ended in another state."}, "notes": ["A learned potential took the relaxation's first steps, and DFT finished it. No distortion of lower symmetry was looked for, except any that an order of spins or orbitals brings, so the crystal may be unstable against one.", "The hull is built from a list of measured and predicted phases of these elements, in the same method. Most of those were relaxed by a learned potential and then loosely by DFT, which in a few left the potential's cell as it was.", "A label such as Li1 counts that element's sites, in the structure's order.", "The formation energy is relative to bcc Li, rhombohedral Sm, hcp Tm (taken without spin, though weak 5d moments would lower that metal by about 25 meV per atom in r²SCAN with 4f frozen) and trigonal Se.", "Our list of phases has no other structure of this formula, so none was compared.", "Sm and Tm are calculated as trivalent, with their 4f electrons held in the core, so those moments and levels are left out. Their PAW files are pslibrary's, regenerated with an added f projector that was set by agreement with VASP.", "Holding 4f in the core leaves false steps in formation energy from one lanthanide to the next. The energy above the hull mostly cancels these steps. A frozen 4f shell overstates the lanthanides' contraction. In our r²SCAN tests against measured cells, insulators' volumes were typically 2% too large with Pr or Nd and 1 to 2% too small with Dy to Tm, against 0.5% too large with Y, La or Lu. Sm's empty 4f level may really lie below the conduction band, and narrow the gap. Tm's empty 4f level may really lie below the conduction band, and narrow the gap.", "The gap in r²SCAN is typically 20 to 30% too narrow, by our tests."], "structure": {"cell": {"a": 7.095, "b": 12.293, "c": 6.918, "beta": 109.93}, "sites": [["Li", "2a", 0, 0, 0], ["Li", "4g", 0, 0.3367, 0], ["Sm", "4h", 0, 0.1669, 0.5], ["Tm", "2d", 0, 0.5, 0.5], ["Se", "4i", 0.259, 0, 0.7517], ["Se", "8j", 0.2466, 0.3377, 0.7535]], "relaxed_in": "r²SCAN", "before_relaxation": {"source": "a calculated one from the Alexandria database", "space_group": "C2/m", "cell": {"a": 7.121, "b": 12.333, "c": 6.932, "beta": 110.03}, "sites": [["Li", "2a", 0, 0, 0], ["Li", "4g", 0, 0.3355, 0], ["Sm", "4h", 0, 0.1668, 0.5], ["Tm", "2d", 0, 0.5, 0.5], ["Se", "4i", 0.2595, 0, 0.7538], ["Se", "8j", 0.2476, 0.3375, 0.7555]]}}, "values": {"formation_energy_eV_per_atom": -1.945, "energy_above_hull_meV_per_atom": 3, "band_gap_eV": 1.89, "gap_is_direct": false, "least_direct_gap_eV": 2.4, "density_g_per_cm3": 5.65, "volume_Å3_per_atom": 23.63, "magnetic_order_without_4f_moments": "none", "dimensions_of_bonding": 3, "is_polar": false, "nearest_neighbours_Å": {"Li–Se": 2.81, "Tm–Se": 2.83, "Sm–Se": 2.9}, "neighbours": {"Li1": "6 Se (4 at 2.83 and 2 at 2.91 Å) [LiSe₆ octahedron]", "Li2": "6 Se (2 at 2.81, 2 at 2.83 and 2 at 2.94 Å) [LiSe₆ octahedron, angles 86 to 92°]", "Sm": "6 Se (2 at 2.90 and 4 at 2.91 Å) [SmSe₆ octahedron]", "Tm": "6 Se at 2.83 Å [TmSe₆ octahedron]", "Se1": "3 Li (2 at 2.81 and 1 at 2.91 Å), 1 Tm at 2.83 Å and 2 Sm at 2.90 Å", "Se2": "3 Li (2 at 2.83 and 1 at 2.94 Å), 1 Tm at 2.83 Å and 2 Sm at 2.91 Å"}, "shortest_distances_of_other_pairs_Å": {"Li–Tm": 4.0}, "lowest_mixture_of_other_formulas": [{"formula": "LiSmSe2", "space_group": "R-3m", "share_of_atoms": 0.667, "formation_energy_eV_per_atom": -1.942, "structure_is_by_analogy": true}, {"formula": "LiTmSe2", "space_group": "R-3m", "share_of_atoms": 0.333, "formation_energy_eV_per_atom": -1.961, "structure_is_by_analogy": true}], "energy_above_that_mixture_meV_per_atom": 3}, "notes_on_the_results": {"notes": ["Through its 6 Se, each Li shares edges with 6 Li, 4 Sm and 2 Tm, and corners with 4 Sm and 2 Tm. Through its 6 Se, Sm shares edges with 6 Li, 3 Sm and 3 Tm, and corners with 6 Li. Through its 6 Se, Tm shares edges with 6 Li and 6 Sm, and corners with 6 Li.", "No moments survive from a start with parallel spins.", "The band gap is indirect, from Γ to the zone-boundary point k = (0, 1, 0). The least direct gap lies at the zone-boundary point k = (0.5, 0.5, −0.5). Here k is in the reciprocal axes of the conventional cell."]}, "run_times": {"relaxation_and_ground_state": ["The learned potential PET-OMat, first guess at the structure, which DFT may not use (12 atoms): 9 s on 4 vCPUs (AMD EPYC).", "Our DFT code, r²SCAN single point, 2 runs (12 atoms): 26 s (135 k-points) and 30 s (36 k-points, spin-polarised) on 4 vCPUs (Intel Xeon).", "Our DFT code, r²SCAN relaxation (12 atoms, 36 k-points, 5 steps): 22 s on 4 vCPUs (Intel Xeon).", "Our DFT code, r²SCAN single point with band energies (12 atoms, 36 k-points, bands at 65 k-points): 10 s on 16 vCPUs (Intel Xeon).", "Our DFT code, r²SCAN single point with band energies, 3 runs (12 atoms, 36 k-points): from 14 s (bands at 15 k-points) to 32 s (bands at 26 k-points) on 4 vCPUs (Intel Xeon), summing to 64 s.", "Together these used 13 vCPU-minutes."]}}